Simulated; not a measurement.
{"fragment": "CHNH", "formula": "CH2N", "face": "RuAl(110)", "about": "Part of a network of reactions for the thermal atomic layer deposition of RuAl on itself. The slab was cut from the crystal at rev-vdW-DF2's lattice (a = 2.993 Å), and is 6.3 Å thick, with its lowest 50% of atoms held and Al and Ru outermost. In rev-vdW-DF2 its surface energy is 42% above that of the lowest face that was tried, (100), at chemical potentials midway between those of the film's equilibria with its two neighbouring solids. In rev-vdW-DF2's tests of this slab with Cl, CO and an adatom, a finer k-mesh than the energies' moved an energy of adsorption by up to 0.007 eV (0.4%), a wider cell (where the site was the same) by 0.01 eV (0.6%), and more held layers by 0.05 eV (2.7%), where the percentages are of those energies' mean size. The clean slab has no moment in rev-vdW-DF2, but r²SCAN+rVV10 has a magnetic state that is 1 meV an atom lower, which isn't used.", "method": "Plane-wave PAW DFT. rev-vdW-DF2 made the structures and vibrations, from starts that learned potentials proposed, and r²SCAN+rVV10, optB88-vdW and RPBE are single points on those structures. optB88-vdW is close kin to rev-vdW-DF2, so their agreement shows little, and RPBE has no dispersion, so it binds large fragments too weakly. A star marks what is adsorbed. Each fragment is alone in its cell on a clean face, where a film that grows is crowded and rough. Energies are electronic, with no zero-point energy unless they say so. The slab is Al32Ru32, with its lowest 32 atoms held, in a cell of 1.01 nm² by 22.5 Å, with a dipole correction. Its k-mesh is 2×2 shifted for structures and 3×3 for energies, which are extrapolated from a Gaussian smearing of 0.2 eV. Each energy had a search for lower electronic states. rev-vdW-DF2's also tested for a magnet, and the other methods have spin only where it found one. Free molecules and solids were relaxed in rev-vdW-DF2 too, in cells and meshes of their own, and each method has one cutoff for them and the slab. Atoms count as bonded within 1.22 times the sum of their covalent radii plus 0.1 Å, and hollows of different stacking aren't told apart. Wavenumbers are with the slab held still, so by the reduced mass the stretch of a bond to one of its atoms is too low, by up to about half where that atom is much the lighter.", "search": "The learned potential PET-MAD relaxed 40 starts, which were made by docking it at random sites. It then tried 16 changes to the lowest. Another learned potential relaxed 96 more starts. DFT relaxed 5 of the proposed structures.", "known_errors": ["Against 9 binding energies of H, O and small molecules on Ru, Rh and Ir, derived from measurements, the mean absolute error was 0.33 eV (29% of the mean size) in rev-vdW-DF2, 0.49 (43%) in r²SCAN+rVV10, 0.33 (29%) in optB88-vdW and 0.29 (25%) in RPBE. In rev-vdW-DF2, all of them were too strong. RPBE's error is mostly that of NH₃ and two alkanes, which it binds too weakly or not at all. In rev-vdW-DF2, 7 differences between them of over 0.2 eV (0.61 on average) were 25% off, and 100% had the right sign. So rev-vdW-DF2 missed our pass mark (0.2 eV and 25%, with differences under 50% off and 85% right in sign). Trends between faces are barely tested. No measured case had a halogen, a precursor or a large ligand, or was on Mo or a compound.", "A random 75 early fragments were searched again, about three times as hard and from another seed. In rev-vdW-DF2 that found a state over 0.1 eV lower (3% of a mean formation energy) in 6 of them, by at most 0.8 eV. The larger ones among them had had about 50 to 65 starts on PET-MAD, where later ones have 112."], "first_starts_that_became_something_else_on_PET-MAD": {"CNH* + H*": 6}, "formation_energy_eV": {"reaction": "CH4(g) + NH3(g) → CHNH* + 2.5 H2(g)", "rev-vdW-DF2": 0.6, "r²SCAN+rVV10": 0.67, "optB88-vdW": 0.62, "RPBE": 1.44, "range": "0.84 eV, 101% of their mean size (0.07 eV without RPBE)", "signs": "agree"}, "in_rev-vdW-DF2": {"bonded": "C to 2 Ru; N to 1 Al and 1 Ru", "bonds_to_the_slab_Å": {"C1–Ru(s)": [2.02, 2.12], "N3–Al(s)": [1.94], "N3–Ru(s)": [2.2]}, "own_bonds_Å": {"C1–H2": 1.1, "C1–N3": 1.39, "N3–H4": 1.03}, "bader_charge_e": -0.86, "bader_charges_e": {"C1": 0.04, "H2": 0.05, "N3": -1.33, "H4": 0.37}, "work_function_eV": {"clean": 4.91, "with_it": 4.5}, "d_band_centre_of_the_bonded_atoms_when_clean_eV": -0.83, "largest_move_of_a_slab_atom_Å": 0.18, "wavenumbers_cm-1": "206 298 369 441 526 686 781 1064 1127 1258 2963 3342", "poses_and_their_eV_above_it_on_the_structures_mesh": [["C to 2 Ru; N to 1 Al and 1 Ru", 0.0], ["C to 1 Ru; N to 1 Ru", 0.28], ["C to 2 Al and 1 Ru; N to 2 Al and 1 Ru", 0.34]], "structure_Å": "C1 0.00 0.00 1.51; H2 -0.52 0.39 2.40; N3 0.59 -1.25 1.62; H4 0.44 -1.80 2.47; Ru(s) 0.73 1.18 0.04; Ru(s) -0.98 -1.23 0.08; Al(s) 1.75 -1.42 0.08"}, "run_times": ["a search for a fragment's poses with the learned potential PET-MAD (68 atoms): 232 s on 16 vCPUs (Intel Xeon).", "relaxations with a learned potential, and not DFT (68 atoms): 12 s on one shared H100.", "rev-vdW-DF2 relaxation of a slab, 6 runs (64 to 68 atoms): 22 to 153 s each on 16 vCPUs (AMD EPYC, Intel Xeon).", "rev-vdW-DF2 single point on a slab, with a search for lower electronic states, 3 runs (64 to 68 atoms): 40 to 566 s each on 16 vCPUs (Intel Xeon).", "r²SCAN+rVV10 single point on a slab, with a search for lower electronic states, 2 runs (64 to 68 atoms): 60 to 224 s each on 16 vCPUs (AMD EPYC, Intel Xeon).", "optB88-vdW single point on a slab, with a search for lower electronic states, 2 runs (64 to 68 atoms): 61 to 81 s each on 16 vCPUs (Intel Xeon).", "RPBE single point on a slab, with a search for lower electronic states, 2 runs (64 to 68 atoms): 22 to 37 s each on 16 vCPUs (Intel Xeon).", "rev-vdW-DF2 force constants of an adsorbate by finite differences in the DFT code (68 atoms): 178 s on 16 vCPUs (AMD EPYC)."]}